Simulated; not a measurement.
{"formula": "MnGeOS", "space_group": "Pbca", "property": "Bader charges", "method": {"name": "r²SCAN, with Bader's analysis of the density", "program": "our DFT code", "known_error": "In our tests on over 100 crystals, our DFT code's and VASP's mean charges of an element differed by 0.01 e in the median, and by about 0.3 e at most, in perchlorates, where our DFT code's match a calculation with all the electrons."}, "notes": ["A Bader charge is not an oxidation state: in a salt it's usually smaller, and in an alloy it also counts how the atoms share the space.", "Our own script averages the atoms' charges, and gives any maximum of the density on a bond between two like atoms of a non-metal or metalloid to those atoms.", "The remaining notes are on the crystal's structure and ground state.", "r²SCAN can choose the wrong magnetic order, or give one to a crystal that really has none."], "caution": "The crystal's structure or ground state is in some doubt; see the notes after the results.", "structure": {"cell": {"a": 6.085, "b": 8.047, "c": 11.095}, "sites": [["Mn", "8c", 0.0936, 0.2121, 0.0738], ["Ge", "8c", 0.2038, 0.4916, 0.7492], ["O", "8c", 0.0454, 0.1316, 0.7286], ["S", "8c", 0.2471, 0.5713, 0.4548]], "relaxed_in": "r²SCAN", "starting_structure": "a calculated one from the Open Quantum Materials Database"}, "values": {"mean_charges_e": {"Mn": 1.22, "Ge": 1.16, "O": -1.29, "S": -1.1}, "mean_basin_volumes_Å3": {"Mn": 13.1, "Ge": 15.4, "O": 14.2, "S": 25.3}}, "ground_state": {"method": "r²SCAN", "program": "our DFT code", "energy_above_hull_meV_per_atom": 246, "magnetic_order": "antiferromagnetic"}, "notes_on_the_results": {"notes": ["The remaining notes are on the crystal's structure and ground state.", "Another structure of this formula, one from OQMD in space group Pca2_1, lies 87 meV per atom below the crystal.", "Without a U, the gap in r²SCAN of a compound with moments on an open d shell can be several times too narrow."]}, "run_times": {"this_property": ["Our DFT code, r²SCAN single point with Bader charges (32 atoms, 72 k-points, spin-polarised): 40 s on 16 vCPUs (AMD EPYC)."]}}